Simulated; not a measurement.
{"formula": "La6Mg22Al", "space_group": "Fm-3m", "property": "electric field gradients and quadrupole couplings", "method": {"name": "r²SCAN", "program": "dft", "known_error": "In our tests on 74 crystals, 83 quadrupole couplings of various elements lay typically 10% from the measured ones, and within 25% four times in five, though small ones can be far off."}, "notes": ["The gradients are for atoms at rest. Vzz is the tensor's principal value of largest size. A coupling is the size of eQVzz/h, for the isotope's tabulated quadrupole moment Q (Stone, IAEA, INDC(NDS)-0833, 2021). A site's number counts its element's sites in the structure's order."], "caution": "Some of these results are doubtful; see the notes after them.", "values": {"sites": {"La": {"Vzz_1e21_V_per_m2": 11.6, "asymmetry": 0.0, "Vzz_axis": "along ⟨100⟩", "isotope": "139La", "quadrupole_coupling_size_MHz": 57.8, "highest_NQR_line_MHz": 12.4}, "Mg1": {"Vzz_1e21_V_per_m2": -0.5, "asymmetry": 0.07, "isotope": "25Mg", "quadrupole_coupling_size_MHz": 2.39, "highest_NQR_line_MHz": 0.718}, "Mg2": {"Vzz_1e21_V_per_m2": -0.28, "asymmetry": 0.0, "isotope": "25Mg", "quadrupole_coupling_size_MHz": 1.34, "highest_NQR_line_MHz": 0.401}, "Mg3": {"Vzz_1e21_V_per_m2": -0.35, "asymmetry": 0.0, "isotope": "25Mg", "quadrupole_coupling_size_MHz": 1.69, "highest_NQR_line_MHz": 0.508}, "Al": {"Vzz_1e21_V_per_m2": 0.0}}}, "structure": {"cell": {"a": 14.513}, "sites": [["La", "24e", 0.3001, 0, 0], ["Mg", "24d", 0, 0.25, 0.25], ["Mg", "32f", 0.1193, 0.1193, 0.1193], ["Mg", "32f", 0.3275, 0.3275, 0.3275], ["Al", "4a", 0, 0, 0]], "relaxed_in": "r²SCAN", "starting_structure": "a calculated one from the Materials Project"}, "ground_state": {"method": "r²SCAN", "program": "dft", "energy_above_hull_meV_per_atom": 49, "magnetic_order": "none"}, "notes_on_the_results": {"notes": ["Among the atoms of La, Vzz lies along 3 different directions.", "At Mg1, Mg2 and Mg3, a coarser mesh of k-points may change the gradient by up to a quarter, or by 0.04 × 10²¹ V/m² where it is small."]}, "run_times": {"this_property": ["r²SCAN single point with electric field gradients (29 atoms, 5×5×5 k-mesh): 10 s on 16 vCPUs (AMD EPYC).", "r²SCAN single point with electric field gradients (29 atoms, 4×4×4 k-mesh): 26 s on 4 vCPUs (AMD EPYC).", "Together these used 4.4 vCPU-minutes."]}}